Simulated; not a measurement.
{"formula": "La2Pt7Ga12", "space_group": "P-6", "property": "plasma frequency and Fermi velocity", "method": {"name": "r²SCAN", "program": "The DFT code and BoltzTraP2 26.3.1", "known_error": "In our tests on 28 metals, its plasma frequencies missed the measured ones by 13% in the median and were mostly too high, most of all in the magnets Fe and FeSn, at 1.7 and 2.6 times the measured."}, "notes": ["BoltzTraP2 interpolated the bands from 464 irreducible k-points. The sums over the Fermi surface are at 300 K, without spin–orbit coupling. The plasma frequency is Drude's, unscreened. All electrons are taken to have one mean free path λ, which isn't calculated. Correlations that make electrons heavier are left out."], "structure": {"cell": {"a": 10.019, "c": 4.208}, "sites": [["La", "1a", 0, 0, 0], ["La", "1d", "1/3", "2/3", 0.5], ["Pt", "1e", "2/3", "1/3", 0], ["Pt", "3j", 0.0291, 0.4487, 0], ["Pt", "3k", 0.2476, 0.2402, 0.5], ["Ga", "3j", 0.1404, 0.7467, 0], ["Ga", "3j", 0.373, 0.1992, 0], ["Ga", "3k", 0.0182, 0.2778, 0.5], ["Ga", "3k", 0.5384, 0.4181, 0.5]], "relaxed_in": "r²SCAN", "starting_structure": "a calculated one from the Alexandria database"}, "values": {"plasma_frequency_eV": 3.5, "rms_fermi_velocity_1e5_m_per_s": 5.94, "resistivity_times_mean_free_path_1e-16_ohm_m2": 25.5, "lowest_plasma_frequency_eV": 2.02, "highest_plasma_frequency_eV": 5.35, "resistivity_times_mean_free_path_along_best_axis_1e-16_ohm_m2": 11.8, "resistivity_times_mean_free_path_along_worst_axis_1e-16_ohm_m2": 61.0}, "ground_state": {"method": "r²SCAN", "program": "dft", "energy_above_hull_meV_per_atom": 29, "magnetic_order": "none"}, "notes_on_the_results": {"notes": ["The plasma frequency is 2.02 eV in the ab plane and 5.35 along c, with a root mean square of 3.50. On their own k-mesh, these sums have 0.23 states per eV and atom at the Fermi level.", "The resistivity times λ is 61.0 × 10⁻¹⁶ Ω m² in the ab plane and 11.8 along c, with a harmonic mean of 25.5."]}, "run_times": {"this_property": ["r²SCAN single point with band energies, 7 runs (21 atoms, 160 k-points): from 24 s (bands at 30 k-points) to 3.4 min (bands at 464 k-points) on 16 vCPUs, summing to 12 min.", "BoltzTraP2, band interpolation and Boltzmann transport, 4 runs (21 atoms, 9 bands): from 4 s (30 irreducible k-points) to 5 s (464 irreducible k-points) on 4 vCPUs (Intel Xeon), summing to 17 s.", "Together these used 3.3 vCPU-hours."]}}